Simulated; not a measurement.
{"formula": "Hg2SiSe4", "space_group": "I-4", "property": "band gap", "method": {"name": "HSE06, without phonons or spin–orbit coupling, but for the values that name the coupling", "program": "dft", "known_error": "In our tests on 150 semiconductors to which it gave 1 to 4 eV, HSE06 missed the measured gap by 0.3 eV on average, and was up to about 1 eV too narrow in ionic ones."}, "notes": ["The change that spin–orbit coupling makes to the gap is from HSE06 made self-consistent with it.", "In our tests on 16 gaps under 4 eV, HSE06 with the coupling was 0.2 eV narrower than measured on average, and it can be 1 eV narrower in an ionic crystal.", "Coordinates of k are in the reciprocal axes of the conventional cell."], "structure": {"cell": {"a": 5.682, "c": 11.196}, "sites": [["Hg", "2a", 0, 0, 0], ["Hg", "2c", 0, 0.5, 0.25], ["Si", "2b", 0, 0, 0.5], ["Se", "8g", 0.1845, 0.2535, 0.6283]], "relaxed_in": "r²SCAN+rVV10", "starting_structure": "a calculated one from the Open Quantum Materials Database"}, "values": {"band_gap_eV": 1.66, "gap_type": "indirect", "valence_top_at": "zone-boundary point k = (0.5, 0.5, 0.5)", "conduction_bottom_at": "Γ", "least_direct_gap_eV": 1.73, "least_direct_gap_at": "Γ", "band_gap_with_spin_orbit_eV": 1.6, "gap_type_with_spin_orbit": "direct, or nearly so", "least_direct_gap_with_spin_orbit_eV": 1.6}, "ground_state": {"method": "r²SCAN+rVV10", "program": "dft", "energy_above_hull_meV_per_atom": 0, "band_gap_eV": 1.14, "band_gap_with_spin_orbit_eV": 1.1, "magnetic_order": "none"}, "run_times": {"this_property": ["HSE06 single point with band energies, 2 runs (7 atoms): 5 s (3×3×3 k-mesh, bands at 1 k-point) and 10 s (75 k-points, bands at 2 k-points) on 16 vCPUs (AMD EPYC).", "HSE06+SOC single point with band energies (7 atoms, 3×3×3 k-mesh, bands at 1 k-point): 25 s on 16 vCPUs (AMD EPYC).", "Together these used 11 vCPU-minutes."]}}